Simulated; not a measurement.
{"material": "amorphous C₅₇Si₂₈O₁₀H₅ at 2.458 g/cm³", "family": "covalent amorphous films", "design": {"base": "C", "second": "O", "second_percent": 10, "third": "Si", "third_percent": 28, "fourth": "H", "fourth_percent": 5, "packing": 90}, "nominal_atomic_percent": {"C": 57.0, "H": 5.0, "O": 10.0, "Si": 28.0}, "method": "One cell of this glass, which learned potentials quenched from the melt and DFT then relaxed. One cell's values scatter about the glass's. Springs hindered gas molecules from forming while it was hot, and O from bonding to C or H. The density is an input. So fast a quench leaves far more dangling bonds than a real film has, and the composition may really crystallise or unmix. VASP then calculated the cells in r²SCAN+rVV10 at one k-point, without spin. A cell counts as relaxed if no force is over 0.15 eV/Å. A learned potential proposes how the ions follow a strain or a field, and directions in which it slides are pinned. That can leave one cell's modulus a fifth too high. The moduli are Voigt's averages, an upper bound. Neighbours are counted within 0.4 Å of the sum of their covalent radii but not across four-membered rings, and their means are over the atoms other than hydrogen. The mean bond length averages each kind of bond's median, and leaves out bonds to hydrogen. The formation energy is from the elements' crystals and molecules, whose runs had their own cutoff and k-meshes, with no correction. The electrons' responses are plain r²SCAN's. The spectrum is of independent electrons on a finer mesh, with the empty bands raised by HSE06's shift. The index is at 633 nm, from ε∞ in a finite field, with that spectrum's dispersion. A defect's absorption can pull a cell's index below √ε∞.", "check_against_measurements": {"summary": "Against measurements on deposited films, at their measured densities, this method's mean error, and its root-mean-square error in a change, were: Young's modulus 15% high and 31% (9 cases, and 4 with no value); index 31% high and 76% (10 cases, and 7 with no value); dielectric constant κ 4% low and 23% (13 cases, and 1 with no value). Over amorphous materials of all sorts, they were 1% high and 2% for 50 bond lengths, and 1% high and 13% for 53 coordination numbers. The index did no better than predicting no change. No formation energy or thermal conductivity was compared.", "properties": {"Young's modulus": {"bar": "missed, with an error in a change of 31%, against a bar of 22% and 143% for predicting no change", "least_change_taken_as_resolved": "37%"}, "dielectric constant κ": {"bar": "missed, with an error in a change of 23%, against a bar of 15% and 40% for predicting no change", "least_change_taken_as_resolved": "27%"}, "mean bond length": {"bar": "missed, with an error in a change of 2.7% among films, against a bar of 2% and 22% for predicting no change", "least_change_taken_as_resolved": "4%"}, "mean coordination number": {"bar": "missed, with an error in a change of 13% (15% among films), against a bar of 10% and 69% for predicting no change", "least_change_taken_as_resolved": "17%"}}, "failed": {"refractive index": "an error in a change of 76%, against a bar of 3.5% and 18% for predicting no change"}}, "atoms_in_the_cell": {"C": 59, "H": 6, "O": 10, "Si": 29}, "density_g_per_cm3": 2.458, "youngs_modulus_gpa": 179.361, "mean_coordination": 3.429, "mean_bond_length_angstrom": 1.738, "formation_energy_ev_per_atom": 0.013, "pressure_gpa": 1.197, "bulk_modulus_gpa": 114.529, "shear_modulus_gpa": 72.382, "hse06_gap_between_levels_at_gamma_ev": 0.23, "failures": ["It gave no response to a field. Its gap in r²SCAN is under 0.25 eV, which is too narrow for a finite field."], "structure_from_the_learned_potential": {"cubic_cell_side_angstrom": 10.45, "positions_angstrom": {"C": [[8.154, 6.537, 4.117], [4.576, 4.638, 6.793], [4.159, 3.486, 9.434], [2.19, 0.44, 9.714], [10.409, 10.016, 2.823], [7.131, 1.827, 4.11], [6.932, 5.185, 1.977], [1.825, 4.348, 8.858], [6.665, 3.836, 9.578], [8.489, 5.657, 9.395], [6.329, 5.76, 5.495], [1.466, 4.418, 10.273], [0.074, 7.939, 3.956], [9.247, 0.125, 5.043], [8.216, 5.752, 1.877], [2.578, 7.233, 9.905], [7.556, 3.24, 8.403], [9.972, 7.504, 2.645], [2.865, 0.372, 1.605], [8.922, 6.769, 5.294], [7.581, 1.917, 5.392], [7.118, 6.04, 6.63], [5.097, 5.082, 5.552], [0.792, 0.259, 10.267], [9.45, 0.557, 3.539], [3.773, 0.9, 2.549], [0.544, 5.235, 0.564], [1.525, 7.589, 0.304], [5.071, 2.619, 1.136], [0.579, 7.598, 6.339], [0.238, 10.088, 5.406], [6.004, 5.808, 3.014], [3.185, 0.364, 0.233], [8.378, 6.595, 6.576], [8.572, 2.222, 8.523], [8.974, 1.292, 7.482], [3.417, 3.907, 7.081], [10.145, 9.463, 7.81], [9.746, 8.894, 1.827], [9.88, 0.404, 8.127], [6.607, 5.586, 7.897], [4.866, 1.766, 2.228], [10.133, 0.836, 9.454], [6.856, 6.051, 4.222], [0.555, 6.4, 7.436], [5.404, 4.827, 7.898], [0.683, 9.31, 4.024], [0.87, 1.001, 5.644], [2.349, 3.664, 6.146], [9.61, 8.53, 8.9], [8.732, 1.281, 5.976], [3.063, 3.477, 8.475], [10.216, 7.31, 5.126], [4.007, 2.971, 0.28], [0.214, 9.053, 6.631], [9.246, 1.893, 9.737], [7.559, 4.722, 8.731], [5.343, 3.998, 8.999], [8.769, 6.616, 2.842]], "H": [[6.992, 2.548, 6.044], [2.134, 6.225, 2.666], [4.226, 0.452, 10.418], [8.522, 9.748, 5.068], [6.894, 3.08, 7.567], [1.771, 9.326, 3.917]], "O": [[5.149, 8.298, 4.106], [3.185, 8.609, 5.791], [4.529, 0.791, 8.243], [5.484, 9.281, 6.675], [2.476, 6.183, 4.965], [4.748, 8.78, 9.269], [4.315, 7.944, 1.556], [6.903, 10.092, 8.689], [5.55, 6.577, 10.29], [6.797, 8.423, 2.079]], "Si": [[2.414, 7.249, 6.18], [10.264, 2.498, 5.836], [4.292, 7.644, 10.381], [2.954, 1.366, 8.261], [0.018, 4.187, 3.993], [5.369, 9.85, 8.204], [10.082, 2.245, 2.882], [9.393, 6.761, 8.176], [2.383, 4.586, 4.516], [0.198, 8.846, 0.063], [4.668, 4.621, 3.816], [2.439, 1.696, 5.997], [2.387, 3.373, 0.962], [1.938, 2.654, 3.073], [0.781, 4.357, 7.192], [1.06, 0.59, 1.691], [5.459, 2.429, 3.82], [7.832, 8.979, 9.481], [9.23, 5.054, 0.515], [5.503, 7.653, 2.655], [8.853, 2.657, 0.934], [2.232, 6.341, 8.339], [4.585, 9.247, 5.3], [7.933, 9.358, 1.381], [7.858, 0.948, 2.668], [6.696, 3.583, 0.971], [3.95, 0.861, 4.472], [1.026, 6.553, 1.75], [6.91, 6.8, 9.392]]}}, "structure_relaxed_by_dft": {"cubic_cell_side_angstrom": 10.45, "positions_angstrom": {"C": [[8.159, 6.541, 4.117], [4.549, 4.668, 6.787], [4.149, 3.503, 9.411], [2.199, 0.319, 9.708], [10.398, 10.009, 2.807], [7.178, 1.906, 4.042], [6.941, 5.185, 1.96], [1.818, 4.38, 8.875], [6.66, 3.832, 9.539], [8.489, 5.67, 9.387], [6.324, 5.796, 5.49], [1.492, 4.416, 10.32], [0.084, 7.949, 3.95], [9.241, 0.107, 5.036], [8.224, 5.725, 1.866], [2.566, 7.268, 9.882], [7.549, 3.245, 8.384], [9.975, 7.507, 2.65], [2.828, 0.418, 1.622], [8.918, 6.803, 5.29], [7.612, 1.948, 5.347], [7.101, 6.098, 6.628], [5.09, 5.082, 5.545], [0.791, 0.206, 10.238], [9.45, 0.547, 3.545], [3.727, 1.006, 2.592], [0.557, 5.239, 0.612], [1.531, 7.593, 0.329], [5.052, 2.672, 1.119], [0.581, 7.591, 6.326], [0.235, 10.079, 5.402], [6.009, 5.782, 3.007], [3.183, 0.286, 0.264], [8.364, 6.663, 6.575], [8.561, 2.217, 8.519], [8.948, 1.289, 7.476], [3.387, 3.937, 7.084], [10.133, 9.466, 7.786], [9.725, 8.87, 1.831], [9.888, 0.418, 8.099], [6.602, 5.604, 7.879], [4.832, 1.863, 2.24], [10.148, 0.835, 9.431], [6.856, 6.063, 4.225], [0.524, 6.361, 7.411], [5.393, 4.862, 7.887], [0.696, 9.322, 4.01], [0.869, 0.992, 5.692], [2.325, 3.672, 6.153], [9.575, 8.539, 8.879], [8.714, 1.268, 5.958], [3.051, 3.518, 8.468], [10.233, 7.309, 5.115], [3.992, 2.975, 0.246], [0.221, 9.048, 6.622], [9.254, 1.894, 9.735], [7.552, 4.73, 8.707], [5.336, 4.022, 8.982], [8.792, 6.591, 2.843]], "H": [[7.04, 2.605, 5.999], [2.22, 6.212, 2.689], [4.234, 0.36, 0.015], [8.511, 9.728, 5.082], [6.888, 3.063, 7.547], [1.788, 9.35, 3.913]], "O": [[5.118, 8.267, 4.1], [3.191, 8.613, 5.817], [4.522, 0.744, 8.226], [5.516, 9.258, 6.652], [2.495, 6.203, 4.959], [4.783, 8.714, 9.241], [4.34, 7.961, 1.535], [6.907, 10.08, 8.684], [5.558, 6.524, 10.306], [6.831, 8.367, 2.141]], "Si": [[2.416, 7.251, 6.196], [10.247, 2.511, 5.891], [4.292, 7.601, 10.372], [2.935, 1.3, 8.298], [10.429, 4.245, 4.042], [5.38, 9.815, 8.19], [10.175, 2.219, 2.989], [9.387, 6.785, 8.169], [2.352, 4.605, 4.555], [0.168, 8.795, 0.042], [4.656, 4.611, 3.819], [2.45, 1.687, 6.031], [2.321, 3.227, 0.918], [1.998, 2.695, 3.127], [0.752, 4.34, 7.226], [1.034, 0.586, 1.637], [5.489, 2.452, 3.841], [7.822, 8.986, 9.508], [9.25, 5.049, 0.486], [5.492, 7.626, 2.65], [8.857, 2.628, 0.942], [2.171, 6.361, 8.334], [4.591, 9.241, 5.292], [7.91, 9.352, 1.418], [7.898, 0.992, 2.608], [6.686, 3.599, 0.921], [3.987, 0.881, 4.5], [1.089, 6.55, 1.794], [6.915, 6.795, 9.42]]}}, "run_times": ["melt and quenches on learned NEPs in LAMMPS, and an anneal on PET-MAD-S 1.6, 6 runs (103 to 105 atoms): 4,299 to 12,293 s each on 4 vCPUs (AMD EPYC).", "r²SCAN+rVV10 relaxation in VASP, 5 runs (103 to 104 atoms): 298 to 1,053 s each on 16 vCPUs (AMD EPYC, Intel Xeon).", "r²SCAN response to a field in VASP, with no result, 3 runs: 39 to 64 s each on 16 vCPUs (AMD EPYC, Intel Xeon).", "r²SCAN+rVV10 elastic constants in VASP, 5 runs (103 to 104 atoms): 870 to 1,652 s each on 16 vCPUs (AMD EPYC, Intel Xeon).", "HSE06 levels in VASP, 4 runs (103 to 104 atoms): 62 to 260 s each on 16 vCPUs (AMD EPYC, Intel Xeon).", "r²SCAN optical spectrum in VASP, 4 runs (103 to 104 atoms): 366 to 611 s each on 16 vCPUs (AMD EPYC).", "r²SCAN response to a field in VASP (103 atoms): 1,009 s on 16 vCPUs (Intel Xeon).", "r²SCAN+rVV10 force constants in VASP (103 atoms): 841 s on 16 vCPUs (AMD EPYC)."]}